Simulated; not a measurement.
{"film": "amorphous In–Ga oxide (In:Ga = 1:2)", "defect": "one added H", "method": "Plane-wave PAW DFT in VASP 6.6.1, with the potentials In_d, Ga_d_GW, Zn, O and H, at 450 eV, in a periodic amorphous cell of about 72 metal atoms, made self-consistent at the one k-point (¼, ¼, ¼). Each run begins with a rough one in PBEsol, which in a charged cell gives a BRMIX warning, as it starts from neutral atoms. Every run is a single point at a structure that r²SCAN relaxed in our DFT code, in a cell that a learned potential had quenched. A defect's structure is a minimum from a search about one site. It needn't be the lowest there, nor its charge the stable one. The cell has one defect for about 100 O, and a uniform background cancels any charge. Its O are matched to the perfect film's by the least movement, which also names any vacant site, and a distance from the defect is from the nearest of that site and its H. r²SCAN and LAK are meta-GGAs, and HSE06 is a screened hybrid. A quadrupole coupling, as NMR sees it, is C_Q = eQV_zz/h, where V_zz is the largest principal value in size of the electric field gradient at the nucleus, with the atoms at rest and no spin. η is that tensor's asymmetry, from 0 to 1, and near 1 the sign of C_Q means little. Q is 2.85783 for ²H, −25.58 for ¹⁷O, 772 for ¹¹⁵In, 107 for ⁷¹Ga and 122 for ⁶⁷Zn, in mb (Pyykkö, Mol. Phys. 116, 1328, 2018), the last good to 8%. The cores are frozen, so their polarisation is left out. The atoms described are any H, any hydroxyl's O, the nearest metal to any H on metal and, where electrons are trapped, the nearby metal or pair of metals whose spheres gain most s electrons in r²SCAN. Beside an H, those must also match the metals that hold the electrons in our DFT code. If that leaves no O or no metal, the most changed one is added, which is that within 4 Å whose 1s level the defect moves most, up or down. In, Ga and Zn count as bonded to O within 2.65, 2.35 and 2.5 Å, and to H within 2.45, 2.2 and 2.25, and H to O within 1.3.", "film's_making": "The film is modelled by 8 cubic, periodic and stoichiometric cells of 180 atoms, with no surface and no hydrogen of their own. A learned potential cooled each from a melt, at 10 K/ps from 1,900 to 700 K, at no pressure. r²SCAN relaxed the cells to zero pressure, though a cube keeps a shear stress of about 1 GPa, and aged them: it put a vacancy (neutral, and +2) or a proton at each O, or a hydride beside each metal atom, relaxed, undid that and relaxed again, and kept any form that was over 0.04 eV lower with no O–O or metal–metal bond. A wider search can still find lower ones. A sputtered or ALD film isn't made so, and its structure may differ.", "known_errors": "Against PySCF's r²SCAN with all electrons in 11 small molecules, the gradients at In, Ga and Zn were on average 10 to 12% too small with the usual potentials, and 2 to 4% with semicore ones, which free the next s and p shells. With either they were about 4% too small at O, and 3% too large at H. In four cells of amorphous InGaZnO₄, semicore potentials raised In's by 10%, Ga's by 9% and Zn's by 4%. No value here is corrected for that. In five defects' cells with the usual potentials, a cutoff of 600 eV or four k-points moved an element's in r²SCAN by under 1% on average. No larger cell was tried, and no second code has repeated a film.", "lab_check": "Against seven measured couplings of Zn, Ga and O in crystalline oxides and hydroxides, r²SCAN's median miss was 20%, which misses our bar of 15%, LAK's 20% and HSE06's 18%. r²SCAN's were 20 to 26% too small at three Ga, 43% at the one Zn, and up to 17% too large at three O. With semicore potentials, which we tried afterwards, its median miss was 18%. We found none at In or H, or in a film.", "series": "Quadrupole couplings: added H atoms in amorphous In–Ga oxide (In:Ga = 1:2)", "cell": {"name": "cell 4, site 93, from a search of the whole cell", "atoms_with_no_defect": "In24 Ga48 O108", "side_Å": 13.1, "film's_density_g/cm³": 5.82}, "charge": "−1", "hydrogen_is": "a hydroxyl", "atoms_within_4_Å_of_the_defect_or_described_below,_by_their_numbers_in_this_cell,_xyz_in_Å": "H 180: 0.00 0.00 0.00; O 106: -0.50 0.72 0.65; O 135: 0.74 -0.66 -0.94; Ga 33: 1.25 0.91 -1.77; Ga 55: 0.76 2.09 0.89; Ga 27: -2.35 0.67 0.34; O 93: 0.77 -2.13 1.42; Ga 43: 1.93 -1.89 -0.04; O 94: 2.18 1.62 -0.22; In 6: -1.30 -2.51 0.50; O 118: -2.76 -1.06 0.06; O 111: -1.41 -1.66 2.47; O 147: 0.26 2.29 -2.37; Ga 54: 0.29 -1.26 3.12; O 80: -2.82 1.72 -1.10; In 19: -0.69 -2.65 -2.20; O 89: 3.43 -0.94 0.65; O 104: -0.27 3.62 0.47; O 157: 1.19 2.26 2.63; O 107: 1.91 -0.31 3.21; O 119: -3.30 1.14 1.87", "about_this_form": ["Unlike most, this form came from a search of the whole cell, and its H lies within 3.5 Å of the site.", "Its H is bonded as at charge +1, and metals nearby trap the two further electrons. Except in Ga-rich films with no In, such forms nearly always lie over their site's form at +1 in HSE06, even with the Fermi level at the conduction edge.", "The film doesn't go back once this defect is undone, so its changes include a lasting rearrangement."], "nuclei": [{"nucleus": "²H of atom 180", "is": "a hydroxyl's H", "neighbours_(and_how_many_O_each_metal_has)": "nearest O at 1.089 and 1.37 Å; its O has Ga at 1.87 Å (4 O), Ga at 1.88 Å (4 O)", "C_Q_MHz": {"r²SCAN": 0.06, "LAK": 0.054, "HSE06": 0.058}, "η": {"r²SCAN": 0.33, "LAK": 0.38, "HSE06": 0.33}}, {"nucleus": "¹⁷O of atom 106", "is": "a hydroxyl's O", "neighbours_(and_how_many_O_each_metal_has)": "Ga at 1.87 Å (4 O), Ga at 1.88 Å (4 O); H at 1.089 Å", "from_the_defect_Å": 1.09, "in_the_perfect_film": "Ga at 1.80 Å (4 O), Ga at 1.82 Å (4 O), Ga at 2.20 Å (5 O)", "moved_from_there_Å": 0.25, "in_the_perfect_film_in_r²SCAN": {"C_Q_MHz": -4.16, "η": 0.89}, "C_Q_MHz": {"r²SCAN": 5.46, "LAK": 5.27, "HSE06": 5.61}, "η": {"r²SCAN": 0.14, "LAK": 0.09, "HSE06": 0.17}}, {"nucleus": "¹¹⁵In of atom 19", "is": "a metal with a share of the trapped electrons", "neighbours": "O at 2.15, 2.21, 2.28 and 2.63 Å; nearest metal In at 2.77 Å", "from_the_defect_Å": 3.51, "in_the_perfect_film": "O at 2.08, 2.10, 2.12, 2.28, 2.28 and 2.48 Å; nearest metal Ga at 2.87 Å", "moved_from_there_Å": 2.95, "s_electrons_gained_in_r²SCAN": 0.2, "in_the_perfect_film_in_r²SCAN": {"C_Q_MHz": 204, "η": 0.89}, "C_Q_MHz": {"r²SCAN": -421, "LAK": -432, "HSE06": -443}, "η": {"r²SCAN": 0.34, "LAK": 0.33, "HSE06": 0.33}}, {"nucleus": "¹¹⁵In of atom 6", "is": "a metal with a share of the trapped electrons", "neighbours": "O at 2.11, 2.13, 2.16 and 2.30 Å; nearest metal In at 2.77 Å", "from_the_defect_Å": 2.87, "in_the_perfect_film": "O at 2.05, 2.11, 2.15, 2.20 and 2.22 Å; nearest metal Ga at 3.04 Å", "moved_from_there_Å": 0.51, "s_electrons_gained_in_r²SCAN": 0.12, "in_the_perfect_film_in_r²SCAN": {"C_Q_MHz": -195, "η": 0.57}, "C_Q_MHz": {"r²SCAN": -198, "LAK": -210, "HSE06": -210}, "η": {"r²SCAN": 0.92, "LAK": 0.84, "HSE06": 0.89}}], "other_atoms_within_4_Å": {"columns": "the atom (and its neighbours), its distance from the defect in Å, C_Q in MHz in the perfect film in r²SCAN, the same here in r²SCAN, LAK and HSE06, and η here in r²SCAN", "rows": ["O 135 (Ga2, was InGa2) 1.37 5.58 -4.42 -4.20 -4.62 0.65", "Ga 33 (4 O, was 5 O) 2.35 17.6 -22.5 -22.6 -23.6 0.89", "Ga 55 (4 O) 2.40 -24.2 -13.3 -13.3 -13.8 0.91", "Ga 27 (4 O) 2.47 8.2 -11.2 -11.3 -11.6 0.81", "O 93 (InGa3) 2.68 1.69 -1.78 -1.70 -1.85 0.84", "Ga 43 (5 O) 2.70 9.2 -13.3 -13.5 -13.6 0.35", "O 94 (Ga3) 2.72 5.87 6.06 5.79 6.20 0.21", "O 118 (In2Ga) 2.96 5.80 5.63 5.22 5.86 0.32", "O 111 (InGa2) 3.29 4.87 4.58 4.23 4.84 0.17", "O 147 (In2Ga) 3.31 5.82 4.87 4.56 5.07 0.82", "Ga 54 (5 O) 3.38 -19.4 -19.2 -19.3 -20.0 0.70", "O 80 (InGa2) 3.48 4.04 4.68 4.37 4.88 0.66", "O 89 (In2Ga2) 3.62 -3.50 -3.09 -2.96 -3.18 0.23", "O 104 (Ga3) 3.66 5.42 5.72 5.38 5.92 0.07", "O 157 (Ga3) 3.66 4.57 4.90 4.56 5.08 0.85", "O 107 (InGa2) 3.75 4.76 4.53 4.22 4.72 0.27", "O 119 (Ga3) 3.96 6.18 6.40 6.08 6.56 0.16"]}, "run_times": ["r²SCAN ground state, with core levels and field gradients, in VASP, 2 runs (180 to 181 atoms): 703 to 738 s each on 16 vCPUs (AMD EPYC).", "LAK ground state, with core levels and field gradients, in VASP (181 atoms): 783 s on 16 vCPUs (Intel Xeon).", "HSE06 ground state, with core levels and field gradients, in VASP (181 atoms): 2,765 s on 16 vCPUs (AMD EPYC)."]}